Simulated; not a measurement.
{"formula": "BaSnO3", "space_group": "Pm-3m", "property": "band gap under pressure", "method": {"name": "r²SCAN, from cells of slightly less and more volume with the shape and atoms relaxed, at 0 K", "program": "dft", "known_error": "In our tests of r²SCAN on nine mostly stiff crystals without moments, the gap's dE/d ln V was on average 1.0 eV from the measured one and its dE/dP 7 meV per GPa, though a soft crystal's error per GPa can be many times that."}, "notes": ["The slopes leave out spin–orbit coupling, which can change them.", "The remaining notes are on the crystal's structure and ground state.", "The gap of an oxide of Zn, Cd, In or tetravalent Sn in r²SCAN is often half the real one."], "structure": {"cell": {"a": 4.131}, "sites": [["Ba", "1a", 0, 0, 0], ["Sn", "1b", 0.5, 0.5, 0.5], ["O", "3c", 0, 0.5, 0.5]], "relaxed_in": "r²SCAN", "starting_structure": "a measured one from the Crystallography Open Database"}, "values": {"gap_slope_with_pressure_meV_per_GPa": 82.2, "gap_slope_with_log_volume_eV": -13.0, "least_direct_gap_slope_with_log_volume_eV": -12.7, "hydrostatic_bulk_modulus_GPa": 158}, "measured": ["The measured bulk modulus is 176 GPa, at room temperature, by x-ray diffraction under pressure, on a powder (Phelan et al., Journal of Solid State Chemistry, 2018).", "Crystals usually soften as they warm, so a modulus that is measured at room temperature tends to lie below the true one at 0 K.", "Measured: bulk modulus 145.87 GPa (cubic, ceramic, 298 K, about 95% dense, derived from measured E and G).", "Measured: bulk modulus 146 GPa (cubic, ceramic)."], "ground_state": {"method": "r²SCAN", "program": "dft", "energy_above_hull_meV_per_atom": 0, "band_gap_eV": 1.56, "band_gap_with_spin_orbit_eV": 1.57, "magnetic_order": "none"}, "notes_on_the_results": {"notes": ["With 2% less and more volume (steps of 0.02 in ln V), and the shape and atoms relaxed, the pressure changes by +3.32 and −3.02 GPa, which is a bulk modulus of 158 GPa.", "The r²SCAN gap changes by +264 meV when squeezed and by −257 meV when stretched, so dE/d ln V is −13.02 eV and dE/dP is 82.2 meV per GPa.", "The least direct gap changes by +256 meV when squeezed and by −251 meV when stretched, so its dE/d ln V is −12.69 eV and its dE/dP is 80.1 meV per GPa."]}, "run_times": {"this_property": ["r²SCAN relaxation in a fixed cell, 3 runs (5 atoms, 9×9×9 k-mesh, 1 step): 3 to 6 s each on 4 vCPUs, summing to 12 s.", "r²SCAN single point with band energies, 3 runs (5 atoms, 128 k-points, bands at 20 k-points): 1 to 2 s each on 4 vCPUs (AMD EPYC), summing to 5 s.", "Together these used 68 vCPU-seconds."]}}